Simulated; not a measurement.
{"formula": "Sn4AsTeSe2", "space_group": "P2/m", "property": "relaxed structure and formation energy", "method": {"name": "r²SCAN+rVV10", "program": "dft"}, "notes": ["A learned potential took the relaxation's first steps, and DFT finished it. No distortion of lower symmetry was looked for, except any that an order of spins or orbitals brings, so the crystal may be unstable against one.", "The values with spin–orbit coupling rest on a further run, with no atom moved. All the others leave it out.", "The hull is built from a list of measured and predicted phases of these elements, in the same method. Most of those were relaxed by a learned potential and then loosely by DFT, which in a few left the potential's cell as it was.", "The states at the Fermi level are averaged over about 0.1 eV.", "A label such as Sn1 counts that element's sites, in the structure's order.", "Our list of phases has no other structure of this formula, so none was compared."], "values": {"formation_energy_eV_per_atom": -0.265, "energy_above_hull_meV_per_atom": 68, "cohesive_energy_eV_per_atom": 3.37, "band_gap_eV": 0.0, "states_at_fermi_level_per_eV_per_atom": 0.33, "unenhanced_sommerfeld_coefficient_mJ_per_K2_per_mol_of_atoms": 0.78, "density_g_per_cm3": 6.44, "volume_Å3_per_atom": 26.93, "magnetic_order": "none", "formation_energy_with_spin_orbit_eV_per_atom": -0.256, "band_gap_with_spin_orbit_eV": 0.0, "states_at_fermi_level_with_spin_orbit_per_eV_per_atom": 0.33, "dimensions_of_bonding": 3, "is_polar": false, "nearest_neighbours_Å": {"Sn–As": 2.93, "Sn–Se": 2.93, "Sn–Te": 3.06}, "neighbours": {"Sn1": "3 Se (2 at 2.93 and 1 at 3.07 Å), 1 As at 2.94 Å and 2 Te at 3.06 Å [SnSe₃AsTe₂ octahedron]", "Sn2": "2 As at 2.93 Å, 3 Se (1 at 2.94 and 2 at 3.06 Å) and 1 Te at 3.06 Å [SnAs₂Se₃Te octahedron]", "As": "6 Sn (4 at 2.93 and 2 at 2.94 Å)", "Te": "6 Sn at 3.06 Å", "Se1": "6 Sn (4 at 2.93 and 2 at 2.94 Å)", "Se2": "6 Sn (4 at 3.06 and 2 at 3.07 Å)"}, "lowest_mixture_of_other_formulas": [{"formula": "SnSe", "space_group": "Pnma", "share_of_atoms": 0.5, "formation_energy_eV_per_atom": -0.478, "structure_is_from": "the Materials Project"}, {"formula": "SnTe", "space_group": "Fm-3m", "share_of_atoms": 0.25, "formation_energy_eV_per_atom": -0.283, "structure_is_from": "the Materials Project"}, {"formula": "SnAs", "space_group": "I4mm", "share_of_atoms": 0.25, "formation_energy_eV_per_atom": -0.094, "structure_is_by_analogy": true}], "energy_above_that_mixture_meV_per_atom": 68}, "structure": {"cell": {"a": 7.322, "b": 4.22, "c": 7.391, "beta": 109.38}, "sites": [["Sn", "2m", 0.2552, 0, 0.766], ["Sn", "2n", 0.2444, 0.5, 0.2348], ["As", "1a", 0, 0, 0], ["Te", "1f", 0, 0.5, 0.5], ["Se", "1e", 0.5, 0.5, 0], ["Se", "1g", 0.5, 0, 0.5]], "relaxed_in": "r²SCAN+rVV10", "before_relaxation": {"source": "a calculated one from the Alexandria database", "space_group": "P2/m", "cell": {"a": 7.418, "b": 4.27, "c": 7.467, "beta": 109.33}, "sites": [["Sn", "2m", 0.256, 0, 0.765], ["Sn", "2n", 0.2442, 0.5, 0.2346], ["As", "1a", 0, 0, 0], ["Te", "1f", 0, 0.5, 0.5], ["Se", "1e", 0.5, 0.5, 0], ["Se", "1g", 0.5, 0, 0.5]]}}, "notes_on_the_results": {"notes": ["Through its 1 As, 2 Te and 3 Se, Sn1 shares edges with 12 Sn, and corners with 6 Sn (Sn–Se/As/Te–Sn 180°). Through its 2 As, 1 Te and 3 Se, Sn2 shares edges with 12 Sn, and corners with 6 Sn (Sn–As/Se/Te–Sn 180°).", "The formation energy is relative to grey Sn, grey As, trigonal Te and trigonal Se.", "No moments survive from a start with parallel spins."], "on_the_method": {"known_error": "On compounds with a large volume per atom in our tests, it missed measured formation enthalpies by 0.06 eV per atom and volumes by 1.7% on average. Its competing phases and elements may have used any of our builds. Put on one zero, their energies agreed within 0.13 meV per atom in nine of ten, but about one magnetic run in fifty ended in another state."}}, "run_times": {"relaxation_and_ground_state": ["The learned potential PET-MAD, first guess at the structure, which DFT may not use (8 atoms): 12 s on 4 vCPUs (AMD EPYC).", "r²SCAN+rVV10 single point, 2 runs (8 atoms): 7 s (48 k-points, spin-polarised) and 11 s (144 k-points, light settings) on 4 vCPUs (AMD EPYC).", "r²SCAN+rVV10 single point (8 atoms, 144 k-points, spin-polarised, light settings): 8 s on 16 vCPUs (AMD EPYC).", "r²SCAN+rVV10 relaxation, 2 runs (8 atoms): 12 s (168 k-points, 6 steps) and 21 s (384 k-points, 5 steps) on 16 vCPUs (AMD EPYC).", "r²SCAN+rVV10 single point with band energies (8 atoms, 224 k-points, bands at 299 k-points): 14 s on 16 vCPUs (AMD EPYC).", "r²SCAN+rVV10 single point with density of states (8 atoms, 96 k-points, 768-point k-mesh for the density of states): 12 s on 16 vCPUs (AMD EPYC).", "r²SCAN+rVV10+SOC single point with density of states (8 atoms, 96 k-points, 768-point k-mesh for the density of states): 34 s on 16 vCPUs (AMD EPYC).", "Together these used 29 vCPU-minutes."]}}